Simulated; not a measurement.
{"formula": "ZnSb", "space_group": "Pbca", "property": "the elastic constants, and the bulk, shear and Young's moduli", "method": {"name": "small strains, starting from the crystal as relaxed in optB88-vdW", "program": "VASP 6.6.1", "run_in": "optB88-vdW", "as_run": ["VASP strained the relaxed crystal, in optB88-vdW."], "in_general": "The cell is strained slightly along each independent direction, its atoms are relaxed, and the elastic constants are read from the stresses, in the ground state's own method and magnetic order. The moduli are Hill's means for a dense polycrystal at 0 K. They say how a perfect crystal gives at first, and nothing of when it yields or breaks. Our DFT code, VASP or ABINIT gives the forces and stresses, and our own scripts fit the constants to them. Outside our DFT code they also relax the atoms, and they correct VASP's stress for its cutoff."}, "notes": ["VASP strained the relaxed crystal, in optB88-vdW."], "values": {"bulk_modulus_in_GPa": 48, "shear_modulus_in_GPa": 28, "Young's_modulus_in_GPa": 71}, "structure": {"cell": {"a": 6.313, "b": 7.793, "c": 8.181}, "sites": [["Zn", "8c", 0.0432, 0.1073, 0.1269], ["Sb", "8c", 0.1414, 0.5835, 0.8904]], "relaxed_in": "optB88-vdW", "starting_structure": "a measured one from the Crystallography Open Database"}, "notes_on_the_results": {"notes": ["Elastic constants in GPa (atoms relaxed under strains of about 1%, x along a and y in the plane of a and b): C₁₁ = 78.8, C₁₂ = 30.3, C₁₃ = 31.1, C₂₂ = 93.6, C₂₃ = 27.1, C₃₃ = 86.2, C₄₄ = 19.1, C₅₅ = 39.6, C₆₆ = 30.1.", "A polycrystal, by Hill's mean: bulk modulus 48.3 GPa, shear modulus 28.2 GPa, Young's modulus 70.9 GPa, Poisson's ratio 0.26."]}, "run_times": {"this_calculation": ["The learned potential PET-OMat, finite-difference Hessian to precondition DFT's relaxation, 6 runs (16 atoms): 10 to 13 s each on 4 vCPUs (Intel Xeon), summing to 67 s.", "VASP, optB88-vdW relaxation in a fixed cell for the elastic constants, 6 runs (16 atoms, 504 k-points): from 25 min (3 steps) to 57 min (5 steps) on 32 vCPUs, summing to 4.5 h.", "Together these used 144 vCPU-hours."]}}